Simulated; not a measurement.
{"formula": "La5CTe4", "space_group": "I4", "property": "orbital make-up of the electronic states", "method": {"name": "r²SCAN+rVV10, with Löwdin's projections of the states", "program": "our DFT code", "known_error": "In our tests on 61 crystals, our DFT code and VASP agreed within 0.05 eV on a centre and 1 point on a share nine times in ten, but another choice of orbitals often changes a share by 10 to 60% of itself, and typically moves a centre by 0.1 eV, or by 0.3 for an early metal's d and 0.7 for a metal's p."}, "notes": ["Our DFT code projects the states on free atoms' orbitals, made orthogonal by Löwdin's method, and our own script averages over energy, so counts and shares are approximate.", "A shell's centre is the mean energy of the middle 80% of its filled states, over all its element's atoms, and its marks are the means around their 10% and 90% points. Its count includes its share of the bonds, so a formally empty shell has one too.", "Energies are from the Fermi level, and states are counted down to −12 eV, or −17 for La 5d, C 2p, Te 5s and Te 5p. A shell may have gaps between its marks, so its centre is a mean and needn't be a level. Weight in a distant band can pull a mark far out, and the centre too.", "Densities of states are of both spins, and are converged to about 5%, except beside narrow peaks and in dips. Those at the Fermi level are averaged over about 0.1 eV, so beside a steep edge they take in its tail.", "The rest of the states lies in shells that aren't named, such as most elements' outer s, or in no orbital, as between the atoms. Most metals' empty p shells aren't projected on, so their neighbours' counts and shares take in part of that weight.", "The d shell of La is wide enough to take in part of the neighbours' states, so its weight in the filled states and at the Fermi level can be too high.", "The f shell of La is empty in the free atom, so its count is mixed in from other states, and its weight in the filled states and at the Fermi level depends much on the projection.", "These states are calculated without spin–orbit coupling, which would split Te 5p."], "values": {"filled_shells": {"La 5d": {"electrons_per_atom": 2.1, "centre_eV": null, "lower_mark_eV": null, "upper_mark_eV": -0.3}, "La 4f": {"electrons_per_atom": 0.2, "centre_eV": -2.21, "lower_mark_eV": -4.8, "upper_mark_eV": -0.2}, "C 2p": {"electrons_per_atom": 3.1, "centre_eV": -1.88, "lower_mark_eV": -2.2, "upper_mark_eV": -1.6}, "Te 5s": {"electrons_per_atom": 1.6, "centre_eV": -12.01, "lower_mark_eV": -12.3, "upper_mark_eV": -11.8}, "Te 5p": {"electrons_per_atom": 4.4, "centre_eV": -3.75, "lower_mark_eV": null, "upper_mark_eV": -2.8}}, "states_at_the_fermi_level_per_eV_per_atom": 0.63, "mean_states_per_eV_per_atom_in_ranges_from_the_fermi_level": {"−1.5 to 0 eV": 0.2, "−0.3 to 0 eV": 0.52, "0 to 0.3 eV": 0.59, "0 to 1.5 eV": 1.14}, "shares_at_the_fermi_level_percent": {"La 5d": 77, "La 4f": 11, "Te 5p": 5, "C 2p": 2, "Te 5s": 1, "the rest": 5}, "states_at_the_fermi_level_per_eV_per_atom_of_its_element": {"La 5d": 0.97, "La 4f": 0.13, "C 2p": 0.11, "Te 5s": 0.008, "Te 5p": 0.076}}, "structure": {"cell": {"a": 9.905, "c": 6.394}, "sites": [["La", "2a", 0, 0, 0], ["La", "8c", 0.0919, 0.2551, 0.4465], ["C", "2a", 0, 0, 0.4028], ["Te", "8c", 0.0858, 0.3081, 0.9481]], "relaxed_in": "r²SCAN+rVV10", "starting_structure": "a calculated one from the Alexandria database"}, "ground_state": {"method": "r²SCAN+rVV10", "program": "our DFT code", "energy_above_hull_meV_per_atom": 57, "magnetic_order": "none"}, "notes_on_the_results": {"notes": ["Part of La 5d lies far down, among the s bands, which pull its lower mark down to −8.4 eV, and can pull its centre too, which comes out at −2.92 eV, so neither is given as a value.", "Part of Te 5p lies far down, among the s bands, which pull its lower mark down to −4.7 eV, so that isn't given as a value.", "Within 1.5 eV of the Fermi level the density of states, per eV and atom and averaged over about 0.1 eV, is highest (4.06) at the upper end of that range. Unaveraged, it is under 0.002, as in a gap or a very light band, from about −1.47 to −0.97 eV."]}, "run_times": {"this_property": ["Our DFT code, r²SCAN+rVV10 single point with density of states (10 atoms, 7×7×7 k-mesh, 12×12×12 k-mesh for the density of states): 1.7 min on 16 vCPUs (AMD EPYC)."]}}